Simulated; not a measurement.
{"material": "β-Al₁.₅Ga₀.₅O₃/β-Al₀.₂₅Ga₁.₇₅O₃ on β-Al₀.₂₅Ga₁.₇₅O₃(010)", "family": "junctions of β-Ga₂O₃'s alloys", "design": {"substrate": "beta-Al0.25Ga1.75O3", "face": "010", "first": "beta-Al1.5Ga0.5O3", "second": "beta-Al0.25Ga1.75O3"}, "junction": "β-Al₁.₅Ga₀.₅O₃/β-Al₀.₂₅Ga₁.₇₅O₃ on β-Al₀.₂₅Ga₁.₇₅O₃(010)", "structure": "β-gallia", "substrate": "β-Al₀.₂₅Ga₁.₇₅O₃", "face": "(010)", "method": {"program": "dft", "version": "0.2.0 for most permittivities and relaxations of superlattices", "settings": "PAW at 520 eV. Each layer is relaxed in r²SCAN as a strained bulk crystal. Its band edges are those of a dielectric-dependent hybrid, which is PBE0 with its share of exact exchange set once to the inverse of the layer's electronic permittivity in r²SCAN. r²SCAN adds the shifts from a finer k-mesh and from spin–orbit coupling. The potentials at the atoms of an r²SCAN superlattice line up the two layers, whose middles are held while the interfaces relax, and the barriers are the mean of its two interfaces'."}, "check_against_measurements": {"summary": "The barrier for electrons was compared with 10 measured junctions of β-(Al,Ga)₂O₃ on β-Ga₂O₃ (Bhuiyan et al., 2020, 2021 and 2023; Wakabayashi et al., 2018), each a valence offset from photoemission plus measured gaps, with up to 52% Al, which was rounded to eighths. Its mean error was 0.07 eV in a value and 0.12 eV in a change between two junctions, but nine of the ten come from one laboratory and are uncertain by 0.15 to 0.2 eV, and four are on (100), which isn't offered here since its calculated value depends by up to 0.2 eV on where the alloy's cell is cut. The barrier for holes, on which the type of alignment rests, failed its check, and the face's effect, alloys with In or more Al, other substrates and the gaps are unchecked.", "properties": {"barrier for electrons": {"bar": "met", "least_change_taken_as_resolved": "0.2 eV"}}, "failed": {"barrier for holes": "an error in a change of 0.133 eV, against a bar of 0.06 and 0.125 for predicting no change"}}, "warnings": "An alloy is one small ordered cell, the interfaces are undoped, and the atoms don't vibrate. Whether a layer could be grown, or would relax its strain, separate or take another structure, is untested.", "definitions": "The barrier for electrons is the second layer's conduction edge less the first's, and that for holes is the first's valence edge less the second's. Of the four methods, the last is the result, and the only one that the check against measurements speaks of. The substrate only sets the lattice in the plane. Strain is positive under tension, against a lattice that in an alloy is interpolated linearly between calculated ones.", "barriers_from_the_first_layer_into_the_second_eV": {"r²SCAN": {"electrons": -1.118, "holes": 0.167}, "HSE06": {"electrons": -1.055, "holes": 0.119}, "dielectric-dependent hybrid": {"electrons": -1.218, "holes": -0.178}, "that hybrid with spin–orbit coupling": {"electrons": -1.218, "holes": -0.178}}, "calculated_alignment": "straddling (type I)", "layers": [{"material": "β-Al₁.₅Ga₀.₅O₃", "is_an_ordered_model_of_an_alloy": true, "strains_along_the_cell_vectors_in_the_plane_percent": [2.08, 2.34], "principal_strains_in_the_plane_percent": [2.05, 2.44], "strain_along_the_growth_percent": -1.37, "mean_bonds_A": {"Al–O": 1.946, "Al–O in tetrahedra": 1.787, "Ga–O in tetrahedra": 1.853}, "electronic_permittivity_r2scan": 3.18, "share_of_exact_exchange": 0.314, "orbitals_of_the_edges_r2scan": {"valence": {"O 2p": 0.979, "Al 3p": 0.01}, "conduction": {"O 2s": 0.286, "O 2p": 0.089, "Al 3s": 0.258, "Al 3p": 0.017, "Ga 4s": 0.337, "Ga 4p": 0.013}}, "gap_eV": {"r²SCAN": 4.162, "HSE06": 5.287, "dielectric-dependent hybrid": 6.705, "that hybrid with spin–orbit coupling": 6.705}, "structure_before_relaxing_A": {"symbols": ["O", "O", "O", "O", "O", "O", "O", "O", "O", "O", "O", "O", "Al", "Al", "Al", "Al", "Al", "Al", "Ga", "Ga"], "cell": [[5.785, 0.0, 0.0], [-2.9179, 11.843862, 0.0], [0.0, 0.0, 2.90308]], "positions": [[0.154896, 1.954237, 0.0], [2.752158, 2.048988, 0.0], [0.039466, 5.874555, 0.0], [2.827633, 5.969306, 0.0], [0.114941, 9.794874, 0.0], [2.712203, 9.889625, 0.0], [4.286583, 0.047375, 1.45154], [1.573892, 3.872943, 1.45154], [4.171153, 3.967694, 1.45154], [-1.304054, 7.876168, 1.45154], [1.293208, 7.970919, 1.45154], [-1.419484, 11.796486, 1.45154], [2.976424, 4.026913, 0.0], [-0.109324, 7.816949, 0.0], [1.349626, 1.895018, 1.45154], [1.517474, 9.948844, 1.45154], [4.336464, 1.065948, 0.0], [-1.469364, 10.777914, 0.0], [-0.010414, 4.855983, 1.45154], [2.877514, 6.987878, 1.45154]]}, "structure_after_relaxing_A": {"symbols": ["O", "O", "O", "O", "O", "O", "O", "O", "O", "O", "O", "O", "Al", "Al", "Al", "Al", "Al", "Al", "Ga", "Ga"], "cell": [[5.785, 0.0, 0.0], [-2.9179, 11.843862, 0.0], [0.0, 0.0, 2.901603]], "positions": [[0.175002, 1.84251, 0.0], [2.777699, 2.022814, 0.0], [0.048805, 5.952082, -0.0], [2.818295, 5.89178, 0.0], [0.089401, 9.821048, -0.0], [2.692097, 10.001352, -0.0], [4.277835, 0.074882, 1.450801], [1.574826, 3.801081, 1.450801], [4.132755, 3.970047, 1.450801], [-1.265655, 7.873815, 1.450801], [1.292273, 8.04278, 1.450801], [-1.410736, 11.768979, 1.450801], [2.936151, 3.99845, 0.0], [-0.069051, 7.845412, -0.0], [1.380597, 1.820543, 1.450801], [1.486503, 10.023319, 1.450801], [4.346785, 1.074094, -0.0], [-1.479686, 10.769768, 0.0], [-0.017285, 4.833594, 1.450801], [2.884384, 7.010268, 1.450801]]}}, {"material": "β-Al₀.₂₅Ga₁.₇₅O₃", "is_an_ordered_model_of_an_alloy": true, "strains_along_the_cell_vectors_in_the_plane_percent": [0.0, 0.0], "principal_strains_in_the_plane_percent": [0.0, 0.0], "strain_along_the_growth_percent": -0.18, "mean_bonds_A": {"Al–O": 1.942, "Ga–O": 1.993, "Ga–O in tetrahedra": 1.843}, "electronic_permittivity_r2scan": 3.66, "share_of_exact_exchange": 0.273, "orbitals_of_the_edges_r2scan": {"valence": {"O 2p": 0.985, "Ga 4p": 0.005, "Ga 3d": 0.006}, "conduction": {"O 2s": 0.314, "O 2p": 0.026, "Al 3s": 0.039, "Ga 4s": 0.607, "Ga 4p": 0.013}}, "gap_eV": {"r²SCAN": 3.211, "HSE06": 4.351, "dielectric-dependent hybrid": 5.309, "that hybrid with spin–orbit coupling": 5.31}, "structure_before_relaxing_A": {"symbols": ["O", "O", "O", "O", "O", "O", "O", "O", "O", "O", "O", "O", "Al", "Ga", "Ga", "Ga", "Ga", "Ga", "Ga", "Ga"], "cell": [[5.785, 0.0, 0.0], [-2.9179, 11.843862, 0.0], [0.0, 0.0, 3.023]], "positions": [[0.154896, 1.954237, 0.0], [2.752158, 2.048988, 0.0], [0.039466, 5.874555, 0.0], [2.827633, 5.969306, 0.0], [0.114941, 9.794874, 0.0], [2.712203, 9.889625, 0.0], [4.286583, 0.047375, 1.5115], [1.573892, 3.872943, 1.5115], [4.171153, 3.967694, 1.5115], [-1.304054, 7.876168, 1.5115], [1.293208, 7.970919, 1.5115], [-1.419484, 11.796486, 1.5115], [2.976424, 4.026913, 0.0], [-0.109324, 7.816949, 0.0], [1.349626, 1.895018, 1.5115], [1.517474, 9.948844, 1.5115], [4.336464, 1.065948, 0.0], [-1.469364, 10.777914, 0.0], [-0.010414, 4.855983, 1.5115], [2.877514, 6.987878, 1.5115]]}, "structure_after_relaxing_A": {"symbols": ["O", "O", "O", "O", "O", "O", "O", "O", "O", "O", "O", "O", "Al", "Ga", "Ga", "Ga", "Ga", "Ga", "Ga", "Ga"], "cell": [[5.785, 0.0, 0.0], [-2.9179, 11.843862, 0.0], [0.0, 0.0, 3.017484]], "positions": [[0.157082, 1.990999, 0.0], [2.77587, 2.116999, 0.0], [0.026928, 5.853687, 0.0], [2.831387, 5.894978, 0.0], [0.114387, 9.785463, 0.0], [2.722528, 9.902598, 0.0], [4.29579, 0.057468, 1.508742], [1.608932, 3.893944, 1.508742], [4.114843, 3.992403, 1.508742], [-1.323788, 7.848258, 1.508742], [1.297678, 7.954128, 1.508742], [-1.413045, 11.827394, 1.508742], [2.962351, 4.040322, 0.0], [-0.109235, 7.778723, 0.0], [1.374997, 1.91109, 1.508742], [1.513877, 9.958215, 1.508742], [4.33982, 1.100389, 0.0], [-1.459147, 10.781283, 0.0], [-0.02691, 4.808947, 1.508742], [2.86665, 6.941329, 1.508742]]}}], "superlattice": {"thicknesses_A": {"β-Al₀.₂₅Ga₁.₇₅O₃": 10.6, "β-Al₁.₅Ga₀.₅O₃": 10.2}, "atoms_held": [2, 5, 9, 12, 16, 19, 22, 25, 29, 32, 36, 39, 44, 47, 50, 53, 58, 61, 64, 67, 71, 74, 78, 81, 85, 88, 93, 96, 100, 103, 107, 110, 113, 116, 121, 124, 127, 130, 135, 138], "structure_before_relaxing_A": {"symbols": ["O", "O", "O", "O", "O", "O", "O", "O", "O", "O", "O", "O", "O", "O", "O", "O", "O", "O", "O", "O", "O", "O", "O", "O", "O", "O", "O", "O", "O", "O", "O", "O", "O", "O", "O", "O", "O", "O", "O", "O", "O", "O", "Al", "Al", "Al", "Al", "Ga", "Ga", "Ga", "Ga", "Ga", "Ga", "Ga", "Ga", "Ga", "Ga", "Ga", "Ga", "Ga", "Ga", "Ga", "Ga", "Ga", "Ga", "Ga", "Ga", "Ga", "Ga", "Ga", "Ga", "O", "O", "O", "O", "O", "O", "O", "O", "O", "O", "O", "O", "O", "O", "O", "O", "O", "O", "O", "O", "O", "O", "O", "O", "O", "O", "O", "O", "O", "O", "O", "O", "O", "O", "O", "O", "O", "O", "O", "O", "O", "O", "Al", "Al", "Al", "Al", "Al", "Al", "Al", "Al", "Al", "Al", "Al", "Al", "Al", "Al", "Al", "Al", "Al", "Al", "Al", "Al", "Al", "Ga", "Ga", "Ga", "Ga", "Ga", "Ga", "Ga"], "cell": [[5.785, 0.0, 0.0], [-2.9179, 11.843862, 0.0], [0.0, 0.0, 20.716805]], "positions": [[0.157082, 1.990999, 0.0], [0.157082, 1.990999, 3.017484], [0.157082, 1.990999, 6.034968], [0.157082, 1.990999, 9.052452], [2.77587, 2.116999, 3.017484], [2.77587, 2.116999, 6.034968], [2.77587, 2.116999, 9.052452], [0.026928, 5.853687, 0.0], [0.026928, 5.853687, 3.017484], [0.026928, 5.853687, 6.034968], [0.026928, 5.853687, 9.052452], [2.831387, 5.894978, 3.017484], [2.831387, 5.894978, 6.034968], [2.831387, 5.894978, 9.052452], [0.114387, 9.785463, 0.0], [0.114387, 9.785463, 3.017484], [0.114387, 9.785463, 6.034968], [0.114387, 9.785463, 9.052452], [2.722528, 9.902598, 3.017484], [2.722528, 9.902598, 6.034968], [2.722528, 9.902598, 9.052452], [4.29579, 0.057468, 1.508742], [4.29579, 0.057468, 4.526226], [4.29579, 0.057468, 7.54371], [1.608932, 3.893944, 1.508742], [1.608932, 3.893944, 4.526226], [1.608932, 3.893944, 7.54371], [1.608932, 3.893944, 10.561194], [4.114843, 3.992403, 1.508742], [4.114843, 3.992403, 4.526226], [4.114843, 3.992403, 7.54371], [-1.323788, 7.848258, 1.508742], [-1.323788, 7.848258, 4.526226], [-1.323788, 7.848258, 7.54371], [-1.323788, 7.848258, 10.561194], [1.297678, 7.954128, 1.508742], [1.297678, 7.954128, 4.526226], [1.297678, 7.954128, 7.54371], [-1.413045, 11.827394, 1.508742], [-1.413045, 11.827394, 4.526226], [-1.413045, 11.827394, 7.54371], [-1.413045, 11.827394, 10.561194], [2.962351, 4.040322, 0.0], [2.962351, 4.040322, 3.017484], [2.962351, 4.040322, 6.034968], [2.962351, 4.040322, 9.052452], [-0.109235, 7.778723, 3.017484], [-0.109235, 7.778723, 6.034968], [-0.109235, 7.778723, 9.052452], [1.374997, 1.91109, 1.508742], [1.374997, 1.91109, 4.526226], [1.374997, 1.91109, 7.54371], [1.513877, 9.958215, 1.508742], [1.513877, 9.958215, 4.526226], [1.513877, 9.958215, 7.54371], [1.513877, 9.958215, 10.561194], [4.33982, 1.100389, 0.0], [4.33982, 1.100389, 3.017484], [4.33982, 1.100389, 6.034968], [4.33982, 1.100389, 9.052452], [-1.459147, 10.781283, 3.017484], [-1.459147, 10.781283, 6.034968], [-1.459147, 10.781283, 9.052452], [-0.02691, 4.808947, 1.508742], [-0.02691, 4.808947, 4.526226], [-0.02691, 4.808947, 7.54371], [2.86665, 6.941329, 1.508742], [2.86665, 6.941329, 4.526226], [2.86665, 6.941329, 7.54371], [2.86665, 6.941329, 10.561194], [0.175002, 1.84251, 12.011996], [0.175002, 1.84251, 14.913599], [0.175002, 1.84251, 17.815202], [2.777699, 2.022814, 12.011996], [2.777699, 2.022814, 14.913599], [2.777699, 2.022814, 17.815202], [2.777699, 2.022814, 0.0], [0.048805, 5.952082, 12.011996], [0.048805, 5.952082, 14.913599], [0.048805, 5.952082, 17.815202], [2.818295, 5.89178, 12.011996], [2.818295, 5.89178, 14.913599], [2.818295, 5.89178, 17.815202], [2.818295, 5.89178, 0.0], [0.089401, 9.821048, 12.011996], [0.089401, 9.821048, 14.913599], [0.089401, 9.821048, 17.815202], [2.692097, 10.001352, 12.011996], [2.692097, 10.001352, 14.913599], [2.692097, 10.001352, 17.815202], [2.692097, 10.001352, 0.0], [4.277835, 0.074882, 10.561194], [4.277835, 0.074882, 13.462797], [4.277835, 0.074882, 16.3644], [4.277835, 0.074882, 19.266003], [1.574826, 3.801081, 13.462797], [1.574826, 3.801081, 16.3644], [1.574826, 3.801081, 19.266003], [4.132755, 3.970047, 10.561194], [4.132755, 3.970047, 13.462797], [4.132755, 3.970047, 16.3644], [4.132755, 3.970047, 19.266003], [-1.265655, 7.873815, 13.462797], [-1.265655, 7.873815, 16.3644], [-1.265655, 7.873815, 19.266003], [1.292273, 8.04278, 10.561194], [1.292273, 8.04278, 13.462797], [1.292273, 8.04278, 16.3644], [1.292273, 8.04278, 19.266003], [-1.410736, 11.768979, 13.462797], [-1.410736, 11.768979, 16.3644], [-1.410736, 11.768979, 19.266003], [2.936151, 3.99845, 12.011996], [2.936151, 3.99845, 14.913599], [2.936151, 3.99845, 17.815202], [-0.069051, 7.845412, 12.011996], [-0.069051, 7.845412, 14.913599], [-0.069051, 7.845412, 17.815202], [-0.069051, 7.845412, 0.0], [1.380597, 1.820543, 10.561194], [1.380597, 1.820543, 13.462797], [1.380597, 1.820543, 16.3644], [1.380597, 1.820543, 19.266003], [1.486503, 10.023319, 13.462797], [1.486503, 10.023319, 16.3644], [1.486503, 10.023319, 19.266003], [4.346785, 1.074094, 12.011996], [4.346785, 1.074094, 14.913599], [4.346785, 1.074094, 17.815202], [-1.479686, 10.769768, 12.011996], [-1.479686, 10.769768, 14.913599], [-1.479686, 10.769768, 17.815202], [-1.479686, 10.769768, 0.0], [-0.017285, 4.833594, 10.561194], [-0.017285, 4.833594, 13.462797], [-0.017285, 4.833594, 16.3644], [-0.017285, 4.833594, 19.266003], [2.884384, 7.010268, 13.462797], [2.884384, 7.010268, 16.3644], [2.884384, 7.010268, 19.266003]]}, "structure_after_relaxing_A": {"symbols": ["O", "O", "O", "O", "O", "O", "O", "O", "O", "O", "O", "O", "O", "O", "O", "O", "O", "O", "O", "O", "O", "O", "O", "O", "O", "O", "O", "O", "O", "O", "O", "O", "O", "O", "O", "O", "O", "O", "O", "O", "O", "O", "Al", "Al", "Al", "Al", "Ga", "Ga", "Ga", "Ga", "Ga", "Ga", "Ga", "Ga", "Ga", "Ga", "Ga", "Ga", "Ga", "Ga", "Ga", "Ga", "Ga", "Ga", "Ga", "Ga", "Ga", "Ga", "Ga", "Ga", "O", "O", "O", "O", "O", "O", "O", "O", "O", "O", "O", "O", "O", "O", "O", "O", "O", "O", "O", "O", "O", "O", "O", "O", "O", "O", "O", "O", "O", "O", "O", "O", "O", "O", "O", "O", "O", "O", "O", "O", "O", "O", "Al", "Al", "Al", "Al", "Al", "Al", "Al", "Al", "Al", "Al", "Al", "Al", "Al", "Al", "Al", "Al", "Al", "Al", "Al", "Al", "Al", "Ga", "Ga", "Ga", "Ga", "Ga", "Ga", "Ga"], "cell": [[5.785, 0.0, 0.0], [-2.9179, 11.843862, 0.0], [0.0, 0.0, 20.716805]], "positions": [[0.186969, 1.93496, -0.031632], [0.165333, 1.971123, 3.009678], [0.157082, 1.990999, 6.034968], [0.199896, 1.944686, 9.105765], [2.770759, 2.111826, 3.013335], [2.77587, 2.116999, 6.034968], [2.75596, 2.09471, 9.0863], [0.038857, 5.936013, 0.044374], [0.030936, 5.869239, 3.027854], [0.026928, 5.853687, 6.034968], [0.031983, 5.864882, 9.032368], [2.834524, 5.905128, 3.013391], [2.831387, 5.894978, 6.034968], [2.82578, 5.893773, 9.041114], [0.068025, 9.793452, -0.014407], [0.11587, 9.78545, 3.019034], [0.114387, 9.785463, 6.034968], [0.117996, 9.800201, 9.045872], [2.722067, 9.895127, 3.010683], [2.722528, 9.902598, 6.034968], [2.72657, 9.915696, 9.054668], [4.284536, 0.060788, 1.520758], [4.29579, 0.057468, 4.526226], [4.303358, 0.069866, 7.55036], [1.601184, 3.885945, 1.514764], [1.608932, 3.893944, 4.526226], [1.604806, 3.886035, 7.547433], [1.583558, 3.823232, 10.545787], [4.124559, 3.987552, 1.523417], [4.114843, 3.992403, 4.526226], [4.114914, 3.976743, 7.542027], [-1.294668, 7.857382, 1.46375], [-1.323788, 7.848258, 4.526226], [-1.325941, 7.852684, 7.543583], [-1.298602, 7.860489, 10.582259], [1.2889, 7.974377, 1.456153], [1.297678, 7.954128, 4.526226], [1.297451, 7.960686, 7.546714], [-1.420203, 11.770379, 1.460224], [-1.413045, 11.827394, 4.526226], [-1.408064, 11.827835, 7.539591], [-1.407431, 11.826604, 10.586027], [2.946712, 4.029357, 0.037097], [2.957945, 4.040333, 3.017577], [2.962351, 4.040322, 6.034968], [2.949516, 4.024985, 9.040602], [-0.115473, 7.794124, 3.008248], [-0.109235, 7.778723, 6.034968], [-0.109685, 7.795314, 9.053005], [1.372055, 1.875177, 1.496223], [1.374997, 1.91109, 4.526226], [1.369491, 1.902999, 7.55736], [1.519314, 9.971943, 1.48839], [1.513877, 9.958215, 4.526226], [1.515029, 9.968183, 7.546376], [1.514944, 9.996125, 10.561434], [4.344079, 1.089105, 0.005066], [4.337229, 1.103696, 3.022843], [4.33982, 1.100389, 6.034968], [4.349157, 1.113904, 9.061512], [-1.460303, 10.783427, 3.008992], [-1.459147, 10.781283, 6.034968], [-1.455573, 10.8035, 9.061783], [-0.024511, 4.834841, 1.515475], [-0.02691, 4.808947, 4.526226], [-0.031553, 4.807416, 7.537744], [2.877677, 6.970101, 1.516495], [2.86665, 6.941329, 4.526226], [2.863909, 6.946749, 7.537806], [2.875915, 6.968784, 10.529342], [0.179461, 1.876518, 12.011709], [0.175002, 1.84251, 14.913599], [0.17557, 1.847221, 17.813621], [2.784801, 2.044614, 12.001886], [2.777699, 2.022814, 14.913599], [2.781761, 2.02926, 17.822591], [2.756483, 2.087198, -0.010467], [0.03859, 5.931375, 11.988747], [0.048805, 5.952082, 14.913599], [0.048256, 5.946456, 17.822861], [2.816042, 5.880806, 12.002351], [2.818295, 5.89178, 14.913599], [2.820552, 5.899385, 17.822288], [2.822069, 5.895846, 0.033004], [0.069354, 9.804911, 12.045106], [0.089401, 9.821048, 14.913599], [0.08482, 9.812783, 17.817561], [2.73312, 9.990219, 12.066409], [2.692097, 10.001352, 14.913599], [2.697845, 9.991315, 17.809845], [2.720811, 9.982966, -0.036572], [4.289272, 0.091572, 10.580139], [4.281534, 0.082706, 13.456488], [4.277835, 0.074882, 16.3644], [4.271555, 0.032149, 19.224305], [1.576717, 3.804072, 13.464096], [1.574826, 3.801081, 16.3644], [1.580841, 3.826399, 19.26336], [4.120706, 3.981948, 10.51997], [4.133067, 3.969278, 13.455535], [4.132755, 3.970047, 16.3644], [4.130383, 3.989526, 19.286919], [-1.264352, 7.852567, 13.466851], [-1.265655, 7.873815, 16.3644], [-1.261204, 7.849785, 19.27618], [1.289663, 7.978013, 10.587888], [1.29027, 8.033738, 13.46568], [1.292273, 8.04278, 16.3644], [1.290916, 8.028812, 19.272925], [-1.402589, 11.787435, 13.47074], [-1.410736, 11.768979, 16.3644], [-1.410161, 11.786672, 19.277936], [2.941649, 4.006917, 11.995671], [2.936151, 3.99845, 14.913599], [2.938926, 4.014631, 17.825623], [-0.078117, 7.822594, 12.016516], [-0.069051, 7.845412, 14.913599], [-0.073929, 7.835256, 17.817544], [-0.08099, 7.821471, 0.018174], [1.39339, 1.873566, 10.563876], [1.381837, 1.835121, 13.467914], [1.380597, 1.820543, 16.3644], [1.393749, 1.849501, 19.249724], [1.484719, 10.019741, 13.474546], [1.486503, 10.023319, 16.3644], [1.48429, 9.993721, 19.255429], [4.355777, 1.102677, 12.018154], [4.346785, 1.074094, 14.913599], [4.348876, 1.077328, 17.809826], [-1.462664, 10.790961, 12.020036], [-1.479686, 10.769768, 14.913599], [-1.479616, 10.775438, 17.823533], [-1.467655, 10.769125, 0.004224], [-0.020406, 4.81278, 10.531023], [-0.017091, 4.834352, 13.457586], [-0.017285, 4.833594, 16.3644], [-0.015268, 4.839306, 19.287212], [2.881371, 7.003173, 13.454836], [2.884384, 7.010268, 16.3644], [2.884522, 7.003816, 19.28638]]}}, "run_times": ["r²SCAN relaxation of a strained layer in the DFT code, 2 runs (20 atoms): 22 to 49 s each on 16 vCPUs (AMD EPYC).", "r²SCAN bands and permittivity of a strained layer in the DFT code, 2 runs (20 atoms): 80 to 200 s each on 16 vCPUs (AMD EPYC, Intel Xeon).", "r²SCAN, HSE06, dielectric-dependent hybrid and spin–orbit levels of a strained layer in the DFT code, 2 runs (20 atoms): 81 to 144 s each on 16 vCPUs (AMD EPYC).", "r²SCAN relaxation of the superlattice (140 atoms): 128 s on 16 vCPUs (AMD EPYC)."]}